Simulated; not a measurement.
{"formula": "YbCo6Ge6", "space_group": "P6/mmm", "property": "plasma frequency and Fermi velocity", "method": {"name": "r²SCAN", "program": "The DFT code and BoltzTraP2 26.3.1", "known_error": "In our tests on 28 metals, its plasma frequencies missed the measured ones by 13% in the median and were mostly too high, most of all in the magnets Fe and FeSn, at 1.7 and 2.6 times the measured."}, "notes": ["BoltzTraP2 interpolated the bands from 505 irreducible k-points. The sums over the Fermi surface are at 300 K, without spin–orbit coupling, averaged over magnetic domains. The plasma frequency is Drude's, unscreened. All electrons are taken to have one mean free path λ, which isn't calculated. Correlations that make electrons heavier are left out.", "These are the figures of the magnetic order that is given, and can change much with that order.", "The remaining notes are on the crystal's structure and ground state.", "r²SCAN binds trivalent Yb too weakly, by about 0.6 eV for each Yb atom beyond its usual error, and divalent YbCl₂ by 0.4, in our tests against measurement. It also puts Yb's filled 4f levels too high, which narrows the gap of a compound of divalent Yb or closes it. r²SCAN puts the magnetic metals Cr, Fe and Co too low in energy beside many of their compounds, so one that has been made can seem unstable, most of all where that element is among its competing phases.", "A non-collinear magnetic order, of which none was calculated, may be lower.", "r²SCAN can give a metal moments that are too large, or that the real one lacks, and can choose the wrong order."], "caution": "The crystal's structure or ground state is in some doubt; see the notes after the results.", "values": {"plasma_frequency_eV": 2.43, "rms_fermi_velocity_1e5_m_per_s": 2.47, "resistivity_times_mean_free_path_1e-16_ohm_m2": 22.7, "lowest_plasma_frequency_eV": 2.28, "highest_plasma_frequency_eV": 2.7, "resistivity_times_mean_free_path_along_best_axis_1e-16_ohm_m2": 20.4, "resistivity_times_mean_free_path_along_worst_axis_1e-16_ohm_m2": 24.1}, "structure": {"cell": {"a": 5.063, "c": 7.847}, "sites": [["Yb", "1a", 0, 0, 0], ["Co", "6i", 0.5, 0, 0.2517], ["Ge", "2c", "1/3", "2/3", 0], ["Ge", "2d", "1/3", "2/3", 0.5], ["Ge", "2e", 0, 0, 0.3444]], "relaxed_in": "r²SCAN", "starting_structure": "a calculated one from the Materials Project"}, "ground_state": {"method": "r²SCAN", "program": "dft", "energy_above_hull_meV_per_atom": 62, "magnetic_order": "antiferromagnetic"}, "notes_on_the_results": {"notes": ["The plasma frequency is 2.28 eV in the ab plane and 2.70 along c, with a root mean square of 2.43. On their own k-mesh, these sums have 0.50 states per eV and atom at the Fermi level.", "The resistivity times λ is 24.1 × 10⁻¹⁶ Ω m² in the ab plane and 20.4 along c, with a harmonic mean of 22.7.", "The remaining notes are on the crystal's structure and ground state.", "In its magnetic order, a distortion strains the crystal by up to 1.0% and shifts atoms by up to 0.01 Å, which is averaged out in the structure that is given.", "Spin–orbit coupling takes the ground state's density of states at the Fermi level from 0.50 to 0.71 per eV per atom. So large a change may come from a sharp peak, and is then unreliable."]}, "run_times": {"this_property": ["r²SCAN single point with band energies, 5 runs (13 atoms, 800 k-points, spin-polarised): from 68 s (bands at 90 k-points) to 2.1 min (bands at 505 k-points) on 16 vCPUs (AMD EPYC), summing to 8.2 min.", "BoltzTraP2, band interpolation and Boltzmann transport, 3 runs (13 atoms): from 7 s (22 bands, 90 irreducible k-points) to 11 s (24 bands, 505 irreducible k-points) on 4 vCPUs (AMD EPYC), summing to 26 s.", "Together these used 2.2 vCPU-hours."]}}